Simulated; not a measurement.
{"formula": "Tl2USnSe4", "space_group": "P2/m", "property": "Bader charges", "method": {"name": "r²SCAN+rVV10, with Bader's analysis of the density", "program": "our DFT code", "known_error": "In our tests on over 100 crystals, our DFT code's and VASP's mean charges of an element differed by 0.01 e in the median, and by about 0.3 e at most, in perchlorates, where our DFT code's match a calculation with all the electrons."}, "notes": ["Sites are numbered by element in the order of the structure's list, and are given only where an element's atoms differ by 0.05 e or more.", "A Bader charge is not an oxidation state: in a salt it's usually smaller, and in an alloy it also counts how the atoms share the space.", "Our own script averages the atoms' charges, and gives any maximum of the density on a bond between two like atoms of a non-metal or metalloid to those atoms.", "The values leave out spin–orbit coupling.", "The remaining notes are on the crystal's structure and ground state.", "A partly filled 5f shell has several states in r²SCAN, and a calculation can end in one that is up to 0.1 eV per atom above the lowest, with another gap and another ranking of the magnetic orders.", "The ground state's moments on uranium are the spins alone, without the orbital moments that spin–orbit coupling brings. The real moments on uranium, and their order, may be quite different, or they may vanish.", "r²SCAN puts the filled 5f levels of uranium too high and the empty ones too low, so the real gap may be much wider than r²SCAN's. The ground state leaves out spin–orbit coupling, which may narrow or close its gap.", "r²SCAN+rVV10 can choose the wrong magnetic order, or give one to a crystal that really has none."], "caution": "The crystal's structure or ground state is in some doubt; see the notes after the results.", "structure": {"cell": {"a": 7.418, "b": 4.252, "c": 7.866, "beta": 107.58}, "sites": [["Tl", "1a", 0, 0, 0], ["Tl", "1e", 0.5, 0.5, 0], ["U", "1f", 0, 0.5, 0.5], ["Sn", "1g", 0.5, 0, 0.5], ["Se", "2m", 0.2255, 0, 0.7075], ["Se", "2n", 0.2455, 0.5, 0.2911]], "relaxed_in": "r²SCAN+rVV10", "starting_structure": "a calculated one from the Alexandria database"}, "values": {"mean_charges_e": {"Tl": 0.55, "U": 1.93, "Sn": 0.96, "Se": -1.0}, "charges_of_unlike_sites_e": {"Tl1": 0.52, "Tl2": 0.59, "Se1": -1.04, "Se2": -0.96}, "mean_basin_volumes_Å3": {"Tl": 31.2, "U": 21.4, "Sn": 23.5, "Se": 32.3}}, "ground_state": {"method": "r²SCAN+rVV10", "program": "our DFT code", "energy_above_hull_meV_per_atom": 8, "magnetic_order": "ferromagnetic", "kind_of_order_is_decided_in_this_method": false}, "notes_on_the_results": {"notes": ["The remaining notes are on the crystal's structure and ground state.", "The magnetic order is undecided, since the states that were compared may fill their orbitals differently."]}, "run_times": {"this_property": ["Our DFT code, r²SCAN+rVV10 single point with Bader charges (8 atoms, 168 k-points, spin-polarised): 45 s on 16 vCPUs (Intel Xeon)."]}}